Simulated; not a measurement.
{"formula": "ScPdAs", "space_group": "Pnma", "property": "Bader charges", "method": {"name": "r²SCAN, with Bader's analysis of the density", "program": "our DFT code", "known_error": "In our tests on over 100 crystals, our DFT code's and VASP's mean charges of an element differed by 0.01 e in the median, and by about 0.3 e at most, in perchlorates, where our DFT code's match a calculation with all the electrons."}, "notes": ["A Bader charge is not an oxidation state: in a salt it's usually smaller, and in an alloy it also counts how the atoms share the space.", "Our own script averages the atoms' charges, and gives any maximum of the density on a bond between two like atoms of a non-metal or metalloid to those atoms.", "Electrons between the atoms, as in an electride, count as an atom's unless the density has a maximum there."], "caution": "The crystal's structure or ground state is in some doubt; see the notes after the results.", "structure": {"cell": {"a": 6.733, "b": 3.937, "c": 7.732}, "sites": [["Sc", "4c", 0.0383, 0.25, 0.1878], ["Pd", "4c", 0.1384, 0.25, 0.5624], ["As", "4c", 0.238, 0.25, 0.8765]], "relaxed_in": "r²SCAN", "starting_structure": "a calculated one from the Alexandria database"}, "values": {"mean_charges_e": {"Sc": 1.62, "Pd": -0.54, "As": -1.07}, "mean_basin_volumes_Å3": {"Sc": 11.0, "Pd": 18.7, "As": 21.5}}, "ground_state": {"method": "r²SCAN", "program": "our DFT code", "energy_above_hull_meV_per_atom": 0, "magnetic_order": "none"}, "notes_on_the_results": {"notes": ["The remaining notes are on the crystal's structure and ground state.", "The ground state's bands, in r²SCAN, touch or overlap only slightly, and that functional can close a real gap."]}, "run_times": {"this_property": ["Our DFT code, r²SCAN single point with Bader charges (12 atoms, 450 k-points): 18 s on 16 vCPUs (AMD EPYC)."]}}